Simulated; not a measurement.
{"material": "amorphous Si₆₁Ca₁₅Mg₁₃B₁₁ oxynitride with 45% N", "nominal_atomic_percent": {"B": 4.66, "Ca": 6.36, "Mg": 5.51, "N": 25.93, "O": 31.69, "Si": 25.86}, "how_its_cells_were_made": "The learned potential PET-MAD-S 1.6 cooled 6 melts of about 100 atoms (starting temperature 3600 to 4300 K) at 99 to 120 K/ps, with its pressure corrected to DFT's, to 45% of their starting temperature, and then to 300 K in a few ps. VASP, in r²SCAN+rVV10 without spin, then relaxed each glass's atoms and volume at 0 K. Springs kept the hot anions from pairing. So fast a quench leaves more disorder than a real glass has, and the composition may really crystallise or unmix.", "caution": "Some of these results are doubtful; see the notes after them.", "cell": "Number 6 of 6. One cell's values scatter about the glass's.", "atoms_in_the_cell": {"B": 5, "Ca": 6, "Mg": 5, "N": 25, "O": 31, "Si": 25}, "structure": {"method": "A learned potential's quench, last relaxed in r²SCAN+rVV10 by our DFT code.", "cubic_cell_side_angstrom": 10.693, "positions_angstrom": {"B": [[9.27, 0.26, 1.72], [4.16, 10.56, 8.71], [1.97, 1.23, 4.8], [8.06, 7.44, 3.42], [10.64, 2.45, 8.87]], "Ca": [[2.95, 3.47, 9.84], [0.45, 5.0, 7.58], [8.81, 5.85, 1.58], [9.79, 7.96, 8.27], [6.85, 7.95, 10.41], [3.73, 10.12, 1.08]], "Mg": [[4.76, 1.58, 6.53], [10.38, 10.34, 6.5], [6.39, 9.62, 7.71], [5.77, 1.91, 10.26], [3.74, 6.53, 8.12]], "N": [[4.62, 5.99, 1.71], [7.62, 2.58, 9.82], [2.31, 7.91, 7.91], [4.98, 6.44, 9.65], [4.0, 6.14, 6.06], [9.53, 3.56, 1.28], [0.63, 1.11, 5.2], [7.33, 7.86, 8.13], [2.65, 6.09, 3.66], [2.46, 1.11, 3.4], [9.55, 9.98, 0.68], [4.99, 7.43, 4.1], [10.23, 1.54, 9.95], [4.97, 8.35, 1.11], [5.22, 4.72, 4.05], [10.18, 0.34, 2.89], [2.51, 7.37, 10.64], [9.23, 6.17, 6.86], [9.14, 7.04, 4.02], [1.1, 2.35, 8.09], [7.19, 7.51, 2.41], [0.67, 9.29, 9.87], [8.34, 1.33, 1.51], [1.38, 4.76, 0.6], [7.18, 4.91, 8.34]], "O": [[0.57, 6.08, 5.3], [4.23, 9.79, 7.35], [5.44, 0.06, 9.27], [0.22, 6.38, 9.46], [7.22, 5.69, 0.16], [9.81, 3.63, 8.78], [4.55, 3.45, 6.56], [3.25, 9.84, 9.61], [3.55, 1.21, 8.3], [2.77, 8.61, 5.32], [9.46, 10.27, 8.29], [3.24, 3.67, 2.53], [8.3, 2.54, 7.17], [6.86, 2.64, 5.11], [1.45, 9.98, 1.62], [6.46, 0.61, 6.64], [0.16, 7.41, 1.18], [2.14, 4.13, 5.43], [2.75, 4.81, 7.96], [7.14, 3.53, 2.68], [9.28, 2.64, 3.9], [8.76, 0.64, 5.39], [1.11, 2.14, 1.51], [1.67, 10.36, 7.21], [4.1, 1.62, 1.1], [5.17, 3.79, 10.03], [5.01, 2.05, 3.54], [6.79, 6.12, 5.92], [10.32, 8.49, 6.06], [0.59, 4.29, 3.19], [2.88, 1.4, 5.87]], "Si": [[6.05, 3.27, 3.89], [2.12, 1.26, 7.4], [1.09, 6.33, 0.1], [6.12, 5.12, 9.78], [3.4, 7.2, 4.76], [0.57, 3.73, 1.62], [9.88, 7.01, 5.54], [4.18, 6.97, 0.36], [3.39, 4.51, 6.48], [0.29, 9.01, 0.83], [9.92, 1.21, 4.35], [7.61, 6.35, 7.37], [3.92, 5.11, 2.92], [7.6, 1.59, 6.1], [8.55, 2.76, 2.47], [10.13, 10.54, 9.72], [2.75, 9.11, 6.88], [1.09, 0.73, 2.38], [1.41, 5.12, 4.33], [3.69, 2.11, 2.59], [2.17, 8.58, 9.43], [5.47, 6.06, 5.1], [8.91, 2.28, 0.11], [5.5, 7.39, 2.42], [8.12, 3.5, 8.5]]}}, "density": {"method": "The volume that VASP's r²SCAN+rVV10 gave after the learned potential's quench.", "known_error": "It was 4% from the measured density (root mean square) in 45 oxide glasses and dense films.", "g_per_cm3": 2.67}, "thermal_conductivity": {"method": "Calculated by the harmonic theory of Allen and Feldman, in r²SCAN+rVV10 without spin, by our plane-wave PAW DFT code. That relaxed the cell's atoms again at its volume, to 0.003 eV/Å, and found its force constants by perturbation theory, at 500 eV and Γ. They were interpolated to 4×4×4 wavevectors, with the long-ranged forces of the Born charges. A mode's diffusivity sums its couplings to the others by the heat flux, and we gave that sum's delta function a Gaussian's standard deviation of 1.6 meV, which is four spacings of the lower half of the modes. The modes have Bose–Einstein statistics, and the structure is frozen at every temperature. Anharmonicity, the long free paths of sound waves, any electrons' heat and a film's interfaces are left out.", "known_error": "It usually reads low, and it failed its check on films. For about 55 bulk oxide glasses at room temperature, it gave a median 0.8 of the measured value, and 0.65 to 1.1 for eight in ten. About a quarter of those were measured as diffusivities, which we multiplied by our own heat capacities. For 19 oxide and nitride films the median was 0.8 too, but that range was 0.5 to 1.6, and it predicted the changes between one laboratory's films no better than assuming none. In–Zn and In–Ga–Zn oxides read 0.45 to 0.75, and no oxide of Hf or Zr could be checked. Other temperatures are nearly unchecked, and the cold values can be much lower still, as Si₃N₄'s was at 100 K.", "at_300_k_w_per_m_k": 0.923, "along_x_y_and_z_at_300_k_w_per_m_k": [0.951, 0.834, 0.984], "by_temperature_w_per_m_k": {"100 K": 0.41, "150 K": 0.604, "200 K": 0.745, "250 K": 0.847, "300 K": 0.923, "400 K": 1.03, "500 K": 1.09, "600 K": 1.13}}, "dielectric_response": {"method": "Perturbation theory in r²SCAN+rVV10 by our DFT code, on a shifted 2×2×2 mesh, with the ions' part from the harmonic modes at Γ. One soft mode can dominate that part in a cell.", "known_error": "These weren't themselves checked against measurements. In 356 oxide cells both constants were a median 2% above those of a method in VASP, whose static constant erred by about 25% against measured oxides. That one was 1.6 to 1.8 times too high for five of nine films with much La or Zr, and only 0.4 to 0.6 of the four highest measured constants, those of Nb₂O₅, SrTa₂O₆, LaLuO₃ and a bismuth borate.", "electronic_dielectric_constant": 3.05, "static_dielectric_constant": 7.73, "mean_born_charges_e": {"B": 1.99, "Ca": 2.32, "Mg": 2.07, "N": -2.16, "O": -1.87, "Si": 3.11}}, "notes_on_the_results": {"caution": ["In this cell, as last relaxed in r²SCAN+rVV10 by our DFT code, boron has only two neighbours within 2 Å at 1 of 5 sites. The learned potential's fast quench often leaves such atoms, which a real glass needn't have. In r²SCAN+rVV10, cells with them typically have a harmonic mode at 1,800 to 2,100 cm⁻¹, which cells without them lack."]}, "run_times": ["r²SCAN+rVV10 relaxation, perturbation theory with a field and Allen–Feldman sums in our DFT code (97 atoms): 361 s on 16 vCPUs (AMD EPYC)."]}